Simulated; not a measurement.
{"material": "amorphous Nb₂O₅ on monolayer WSe₂", "family": "amorphous insulators on monolayer channels", "design": {"channel": "WSe2", "host": "Nb", "guest": null, "share": 0.5, "nitrogen": 0}, "what": "one periodic stack of amorphous Nb₂O₅ and monolayer WSe₂, with two interfaces", "formula": "Nb34W12H8O89Se24", "method": "A stack is periodic, with one perfect trigonal prismatic sheet of 12 formula units between the two faces of a film of the insulator. The film was melted and quenched alone by the learned potential PET-MAD, with every mass set to 25 u, and four hydrogens on each face, which extra anions balance (two H₂O in an oxide). Restraints kept it within 21 Å, the anions apart, and each hydrogen on an anion near its face. That potential, with D3's dispersion, laid the sheet on the film and set the stack's height. Then r²SCAN+rVV10 relaxed its atoms for up to about eight steps at Γ, and r²SCAN at one other k-point lined up the sheet and the film's middle by the potentials at their atoms. The insulator's edges are medians over 6 cells of the glass alone, which PET-MAD quenched and r²SCAN relaxed. They are from PBE0 with 1/ε∞ of exact exchange, in one snapshot of PET-MAD's zero-point and 300 K vibrations. The sheet is cut from the 2H crystal, as r²SCAN+rVV10 relaxes that. Its edges are the free sheet's in HSE06, each moved as spin–orbit coupling moves r²SCAN's. The code is our DFT code, but for the crystal, the spin–orbit shifts and the glass's ε∞, which are VASP's.", "check_against_measurements": {"summary": "This method failed its check, against 20 barriers for holes by photoemission on MoS₂ and WS₂ of one or more layers. A change of insulator was 1.31 eV off (root mean square), where 0.5 was allowed and predicting no change gives 1.28. The values were 1.0 eV off, and the worst, one each of TiO₂ and ZnO, 2.5 eV. Three changes of channel on silica were 0.95 eV off, against 0.57. Six conduction edges by internal photoemission were from 0.4 eV too low to 1.4 eV too high. These figures are from before hydrogen was tethered to the anions in the melt. The channel's gap, which the barrier for electrons subtracts, is unchecked, as are the density, the permittivity and the bonds.", "properties": {}}, "caveats": ["The barriers rest on the dipoles of the film's faces, which the potential and the assumed amount of hydrogen set, and the standard errors leave that out. The potential feels no long-range field, and nothing keeps a film unpolarised. So a stack's barriers are for the film's middle, between faces whose own can differ by 2 eV. An insulator that is grown on a sheet may meet it quite differently, and its screening of the sheet's gap isn't included.", "A stack has a gap if r²SCAN gives it over 0.3 eV at its one k-point. The others are averaged in, and the mean is unsound if they are the majority.", "By our own rule, a cell is partly crystallised if its cations' strongest Bragg peak is over half a perfect crystal's. Glassy ones have 0.15 to 0.4 of it, and some lie between.", "The hybrid's gaps of these glasses can miss those of real films by about 2 eV either way. Silica's is 9.9 eV against a measured 8.9 (Afanas'ev and Stesmans, 2000).", "The quick quench leaves defects in some films, such as molecules of water, or silicon with under four anions."], "this_stack": {"electron_barrier_ev": -0.667, "hole_barrier_ev": 4.172, "r2scan_gap_at_one_k_point_ev": 0.807}, "mean_of_all_stacks": {"electron_barrier_ev": -0.594, "hole_barrier_ev": 4.099, "percent_with_a_gap": 100.0}, "partly_crystallised": false, "strongest_bragg_peak_of_the_cations": 0.27, "closest_pair_across_without_hydrogen": {"atoms": "Se–O", "angstrom": 3.08}, "hydrogens_on_no_anion": 0, "oxygens_with_two_or_more_hydrogens": 3, "quench_ps": 14.4, "structure_from_learned_potential": {"lattice_angstrom": [[11.424, 0.0, 0.0], [-5.712, 9.894, 0.0], [0.0, 0.0, 24.943]], "sites_fractional": [["W", 0.1616, 0.6642, 0.0562], ["Se", 0.8285, 0.3305, 0.9903], ["Se", 0.8287, 0.3294, 0.123], ["W", 0.3285, 0.9969, 0.0564], ["Se", 0.9948, 0.6634, 0.9897], ["Se", 0.9952, 0.6635, 0.1234], ["W", 0.1627, 0.1633, 0.0557], ["Se", 0.8289, 0.8301, 0.9899], ["Se", 0.8283, 0.8305, 0.1234], ["W", 0.329, 0.4974, 0.0558], ["Se", 0.9953, 0.1633, 0.9895], ["Se", 0.997, 0.164, 0.1222], ["W", 0.4947, 0.8298, 0.056], ["Se", 0.1619, 0.4975, 0.9895], ["Se", 0.162, 0.4974, 0.1223], ["W", 0.4954, 0.3296, 0.0562], ["Se", 0.1619, 0.9956, 0.9895], ["Se", 0.162, 0.9977, 0.1232], ["W", 0.662, 0.6634, 0.0565], ["Se", 0.3296, 0.3306, 0.9891], ["Se", 0.3285, 0.3301, 0.122], ["W", 0.8286, 0.9967, 0.0565], ["Se", 0.4958, 0.6637, 0.9893], ["Se", 0.4947, 0.6635, 0.1228], ["W", 0.6607, 0.1628, 0.0568], ["Se", 0.328, 0.83, 0.9896], ["Se", 0.3287, 0.8303, 0.123], ["W", 0.8283, 0.4972, 0.0566], ["Se", 0.4952, 0.1629, 0.9897], ["Se", 0.4947, 0.1634, 0.1235], ["W", 0.9952, 0.83, 0.0566], ["Se", 0.6621, 0.4969, 0.9898], ["Se", 0.6612, 0.4963, 0.1233], ["W", 0.9958, 0.3302, 0.0561], ["Se", 0.662, 0.997, 0.9897], ["Se", 0.6607, 0.9956, 0.1226], ["O", 0.8606, 0.1701, 0.4234], ["O", 0.0785, 0.592, 0.5006], ["O", 0.8318, 0.1223, 0.2176], ["O", 0.6683, 0.4192, 0.3532], ["O", 0.6712, 0.7621, 0.7582], ["Nb", 0.0005, 0.0051, 0.5721], ["O", 0.1905, 0.89, 0.681], ["Nb", 0.8589, 0.8659, 0.3623], ["O", 0.0726, 0.149, 0.2596], ["O", 0.1639, 0.6827, 0.7516], ["O", 0.2101, 0.8408, 0.436], ["Nb", 0.4447, 0.6946, 0.5193], ["O", 0.9905, 0.0813, 0.3597], ["Nb", 0.0539, 0.2281, 0.6769], ["O", 0.7258, 0.1056, 0.5805], ["Nb", 0.7411, 0.1221, 0.7384], ["Nb", 0.5142, 0.2098, 0.7032], ["Nb", 0.3068, 0.9805, 0.5935], ["O", 0.2639, 0.1224, 0.3378], ["Nb", 0.2912, 0.8148, 0.8136], ["O", 0.6249, 0.056, 0.4725], ["Nb", 0.547, 0.3059, 0.4198], ["O", 0.1632, 0.6937, 0.8615], ["Nb", 0.8868, 0.1027, 0.2796], ["Nb", 0.7045, 0.2899, 0.3113], ["O", 0.7106, 0.9156, 0.381], ["O", 0.0455, 0.8924, 0.3689], ["Nb", 0.7981, 0.7702, 0.492], ["O", 0.611, 0.6187, 0.6494], ["O", 0.1289, 0.4615, 0.4036], ["Nb", 0.2413, 0.7407, 0.687], ["O", 0.6247, 0.3283, 0.5788], ["Nb", 0.1757, 0.9992, 0.734], ["O", 0.0436, 0.309, 0.4896], ["O", 0.0156, 0.1649, 0.6086], ["O", 0.8184, 0.541, 0.6306], ["O", 0.2711, 0.9779, 0.515], ["O", 0.1469, 0.1462, 0.7069], ["O", 0.8846, 0.4276, 0.2918], ["O", 0.8128, 0.3365, 0.4866], ["O", 0.4725, 0.9209, 0.3964], ["O", 0.361, 0.1492, 0.7453], ["O", 0.5418, 0.2148, 0.485], ["O", 0.3812, 0.8066, 0.4953], ["O", 0.0256, 0.3042, 0.312], ["O", 0.403, 0.6396, 0.3793], ["O", 0.9857, 0.8357, 0.5319], ["Nb", 0.69, 0.2301, 0.5423], ["O", 0.9102, 0.499, 0.8443], ["Nb", 0.6785, 0.0518, 0.3971], ["O", 0.8731, 0.4719, 0.7262], ["O", 0.9323, 0.4952, 0.3943], ["O", 0.6277, 0.2203, 0.7626], ["O", 0.4885, 0.0438, 0.5553], ["Nb", 0.9949, 0.4281, 0.4645], ["O", 0.4411, 0.4083, 0.6061], ["O", 0.3644, 0.5915, 0.5853], ["O", 0.6038, 0.7309, 0.4878], ["O", 0.1671, 0.7862, 0.5757], ["O", 0.3094, 0.4744, 0.2236], ["O", 0.4633, 0.5538, 0.73], ["O", 0.3985, 0.8742, 0.741], ["O", 0.1631, 0.024, 0.5978], ["Nb", 0.651, 0.5037, 0.6021], ["O", 0.3896, 0.8873, 0.6342], ["Nb", 0.3779, 0.7745, 0.3399], ["O", 0.0735, 0.1062, 0.508], ["O", 0.6251, 0.1235, 0.6765], ["O", 0.1971, 0.6143, 0.3105], ["O", 0.8443, 0.6906, 0.3353], ["O", 0.3405, 0.2609, 0.2531], ["Nb", 0.227, 0.9561, 0.373], ["O", 0.741, 0.71, 0.4146], ["Nb", 0.9227, 0.4541, 0.6502], ["Nb", 0.6415, 0.5696, 0.7338], ["O", 0.9052, 0.9401, 0.4407], ["Nb", 0.5866, 0.9611, 0.6201], ["O", 0.7512, 0.1383, 0.3215], ["Nb", 0.0428, 0.4664, 0.3345], ["O", 0.5598, 0.8278, 0.5741], ["O", 0.6718, 0.4822, 0.7907], ["O", 0.7143, 0.6148, 0.543], ["Nb", 0.7992, 0.4036, 0.7926], ["O", 0.204, 0.9204, 0.7949], ["O", 0.6396, 0.9695, 0.7768], ["Nb", 0.5011, 0.7694, 0.748], ["O", 0.8878, 0.0775, 0.7199], ["Nb", 0.0089, 0.1429, 0.4432], ["O", 0.4075, 0.1312, 0.6405], ["O", 0.9263, 0.6902, 0.4573], ["O", 0.1044, 0.587, 0.6469], ["O", 0.3361, 0.5239, 0.4786], ["O", 0.8205, 0.9091, 0.5382], ["O", 0.8636, 0.3601, 0.5871], ["Nb", 0.1078, 0.7781, 0.5049], ["Nb", 0.813, 0.5833, 0.396], ["O", 0.6538, 0.9044, 0.678], ["O", 0.987, 0.9242, 0.7524], ["Nb", 0.4298, 0.996, 0.4718], ["O", 0.8968, 0.9022, 0.6405], ["Nb", 0.3217, 0.4638, 0.4079], ["O", 0.5877, 0.3962, 0.69], ["O", 0.5918, 0.2475, 0.2588], ["O", 0.4346, 0.3835, 0.4127], ["O", 0.1752, 0.2588, 0.4086], ["O", 0.2909, 0.4049, 0.3285], ["O", 0.2765, 0.8729, 0.3228], ["O", 0.4024, 0.7129, 0.8087], ["O", 0.6174, 0.1957, 0.381], ["O", 0.6709, 0.1979, 0.8708], ["Nb", 0.399, 0.5181, 0.6462], ["O", 0.9287, 0.2991, 0.6841], ["Nb", 0.177, 0.2192, 0.3223], ["O", 0.8456, 0.2527, 0.7901], ["O", 0.8243, 0.913, 0.2921], ["O", 0.3751, 0.0918, 0.4192], ["O", 0.3763, 0.683, 0.6857], ["O", 0.2171, 0.3963, 0.6699], ["O", 0.8168, 0.694, 0.7131], ["O", 0.6814, 0.4632, 0.4508], ["O", 0.489, 0.8208, 0.2881], ["Nb", 0.835, 0.8751, 0.7091], ["O", 0.4196, 0.9451, 0.8593], ["H", 0.3164, 0.4917, 0.262], ["H", 0.4194, 0.2516, 0.2601], ["H", 0.2185, 0.3996, 0.2194], ["H", 0.3708, 0.3482, 0.2363], ["H", 0.7129, 0.229, 0.9055], ["H", 0.0691, 0.6176, 0.8554], ["H", 0.5041, 0.0306, 0.8621], ["H", 0.7334, 0.1788, 0.8511]]}, "structure_after_r2scan": {"lattice_angstrom": [[11.424, 0.0, 0.0], [-5.712, 9.894, 0.0], [0.0, 0.0, 24.943]], "sites_fractional": [["W", 0.1574, 0.6707, 0.0498], ["Se", 0.8253, 0.3385, 0.9841], ["Se", 0.8249, 0.3371, 0.1168], ["W", 0.3244, 0.0037, 0.0497], ["Se", 0.9911, 0.6708, 0.9828], ["Se", 0.9914, 0.6715, 0.1171], ["W", 0.158, 0.1701, 0.0489], ["Se", 0.8249, 0.8378, 0.9828], ["Se", 0.8245, 0.838, 0.1166], ["W", 0.3253, 0.5046, 0.0494], ["Se", 0.9912, 0.1706, 0.9823], ["Se", 0.9928, 0.1705, 0.1163], ["W", 0.4911, 0.8371, 0.0492], ["Se", 0.1581, 0.5045, 0.9827], ["Se", 0.1582, 0.5038, 0.1165], ["W", 0.492, 0.3376, 0.0495], ["Se", 0.158, 0.0031, 0.9823], ["Se", 0.1581, 0.0046, 0.1166], ["W", 0.6579, 0.671, 0.0496], ["Se", 0.3254, 0.3378, 0.9823], ["Se", 0.3244, 0.3365, 0.1156], ["W", 0.8247, 0.0048, 0.0496], ["Se", 0.4916, 0.6708, 0.9822], ["Se", 0.4915, 0.6713, 0.1164], ["W", 0.6571, 0.1699, 0.05], ["Se", 0.3236, 0.8366, 0.9828], ["Se", 0.325, 0.8374, 0.1167], ["W", 0.8247, 0.5053, 0.0502], ["Se", 0.4908, 0.1702, 0.9828], ["Se", 0.4909, 0.1706, 0.1169], ["W", 0.9915, 0.8376, 0.0497], ["Se", 0.6587, 0.5046, 0.9827], ["Se", 0.6575, 0.5044, 0.1169], ["W", 0.9923, 0.3369, 0.0498], ["Se", 0.6579, 0.0044, 0.9824], ["Se", 0.6567, 0.0028, 0.1164], ["O", 0.8616, 0.1659, 0.4252], ["O", 0.0798, 0.5879, 0.5026], ["O", 0.8225, 0.1121, 0.2202], ["O", 0.6669, 0.4168, 0.3566], ["O", 0.6766, 0.76, 0.7602], ["Nb", 0.0031, 0.0025, 0.5735], ["O", 0.1934, 0.8853, 0.6819], ["Nb", 0.8603, 0.8615, 0.3641], ["O", 0.0648, 0.1412, 0.2613], ["O", 0.1686, 0.6808, 0.7539], ["O", 0.2135, 0.8379, 0.438], ["Nb", 0.4452, 0.6886, 0.5211], ["O", 0.9901, 0.0742, 0.3619], ["Nb", 0.0592, 0.2253, 0.6799], ["O", 0.7288, 0.1, 0.5819], ["Nb", 0.7416, 0.1172, 0.7398], ["Nb", 0.5181, 0.2078, 0.7048], ["Nb", 0.3084, 0.9761, 0.5959], ["O", 0.2604, 0.1205, 0.3405], ["Nb", 0.2992, 0.8141, 0.8149], ["O", 0.6253, 0.0523, 0.4749], ["Nb", 0.5461, 0.3018, 0.4234], ["O", 0.1726, 0.6967, 0.863], ["Nb", 0.8806, 0.0939, 0.2808], ["Nb", 0.7026, 0.2862, 0.3143], ["O", 0.7099, 0.9106, 0.3842], ["O", 0.046, 0.8876, 0.3725], ["Nb", 0.8003, 0.7669, 0.4942], ["O", 0.6153, 0.6183, 0.6519], ["O", 0.1278, 0.4593, 0.4054], ["Nb", 0.244, 0.7367, 0.6887], ["O", 0.6254, 0.3241, 0.5815], ["Nb", 0.1772, 0.9932, 0.7357], ["O", 0.0456, 0.306, 0.4907], ["O", 0.0209, 0.1618, 0.6115], ["O", 0.8204, 0.5369, 0.6327], ["O", 0.2742, 0.9756, 0.5174], ["O", 0.1507, 0.1432, 0.7096], ["O", 0.883, 0.4238, 0.2949], ["O", 0.8119, 0.3304, 0.489], ["O", 0.4728, 0.9197, 0.399], ["O", 0.3643, 0.1456, 0.7458], ["O", 0.5393, 0.2093, 0.4888], ["O", 0.3823, 0.8039, 0.4987], ["O", 0.0219, 0.2959, 0.3154], ["O", 0.4007, 0.6382, 0.3825], ["O", 0.9874, 0.8337, 0.5338], ["Nb", 0.6908, 0.2261, 0.5449], ["O", 0.927, 0.5059, 0.8417], ["Nb", 0.6779, 0.0471, 0.3987], ["O", 0.8663, 0.4594, 0.7269], ["O", 0.929, 0.486, 0.3969], ["O", 0.6288, 0.2127, 0.7629], ["O", 0.4924, 0.0385, 0.5589], ["Nb", 0.9948, 0.4238, 0.4666], ["O", 0.4454, 0.4064, 0.6082], ["O", 0.367, 0.5878, 0.5871], ["O", 0.6049, 0.7252, 0.4899], ["O", 0.1661, 0.7824, 0.5772], ["O", 0.3294, 0.4824, 0.2253], ["O", 0.4683, 0.5534, 0.7328], ["O", 0.4028, 0.8709, 0.7413], ["O", 0.1644, 0.0201, 0.5998], ["Nb", 0.6539, 0.5014, 0.6048], ["O", 0.39, 0.8797, 0.6351], ["Nb", 0.3756, 0.7705, 0.3418], ["O", 0.0736, 0.103, 0.5095], ["O", 0.6279, 0.1193, 0.6773], ["O", 0.1963, 0.6102, 0.3124], ["O", 0.8493, 0.686, 0.338], ["O", 0.3264, 0.2618, 0.2561], ["Nb", 0.2282, 0.9553, 0.3748], ["O", 0.7411, 0.7037, 0.4166], ["Nb", 0.9241, 0.4487, 0.6535], ["Nb", 0.6474, 0.5666, 0.7369], ["O", 0.9045, 0.9354, 0.443], ["Nb", 0.5878, 0.9565, 0.6209], ["O", 0.7467, 0.1322, 0.3244], ["Nb", 0.042, 0.4609, 0.3361], ["O", 0.5632, 0.8223, 0.5763], ["O", 0.6764, 0.4783, 0.7935], ["O", 0.718, 0.6127, 0.5454], ["Nb", 0.8032, 0.399, 0.7967], ["O", 0.2061, 0.9163, 0.7955], ["O", 0.6431, 0.9661, 0.7789], ["Nb", 0.5057, 0.7646, 0.7488], ["O", 0.8896, 0.0721, 0.7203], ["Nb", 0.0088, 0.1383, 0.4439], ["O", 0.4101, 0.1255, 0.6421], ["O", 0.9273, 0.6848, 0.4601], ["O", 0.1062, 0.5828, 0.6493], ["O", 0.3347, 0.5206, 0.4806], ["O", 0.8223, 0.9071, 0.5399], ["O", 0.8608, 0.353, 0.5904], ["Nb", 0.1083, 0.7731, 0.5063], ["Nb", 0.8117, 0.5767, 0.3981], ["O", 0.6544, 0.8993, 0.6805], ["O", 0.989, 0.9195, 0.752], ["Nb", 0.4311, 0.9913, 0.474], ["O", 0.8967, 0.8964, 0.641], ["Nb", 0.3203, 0.46, 0.4093], ["O", 0.5898, 0.3947, 0.6919], ["O", 0.5825, 0.2405, 0.265], ["O", 0.4355, 0.3825, 0.4144], ["O", 0.175, 0.2558, 0.4096], ["O", 0.2858, 0.406, 0.3307], ["O", 0.2784, 0.8728, 0.3248], ["O", 0.4077, 0.7128, 0.8101], ["O", 0.6214, 0.1965, 0.3856], ["O", 0.6822, 0.2426, 0.866], ["Nb", 0.4032, 0.5161, 0.6487], ["O", 0.9358, 0.2972, 0.686], ["Nb", 0.1749, 0.2179, 0.322], ["O", 0.8497, 0.2489, 0.7902], ["O", 0.8202, 0.9029, 0.2955], ["O", 0.3755, 0.0894, 0.4217], ["O", 0.3791, 0.6779, 0.6873], ["O", 0.223, 0.394, 0.6725], ["O", 0.82, 0.6891, 0.7154], ["O", 0.6807, 0.4579, 0.4545], ["O", 0.4916, 0.8191, 0.2921], ["Nb", 0.8352, 0.8722, 0.7096], ["O", 0.4269, 0.9575, 0.8557], ["H", 0.3241, 0.5037, 0.2625], ["H", 0.4086, 0.2579, 0.262], ["H", 0.2399, 0.4511, 0.211], ["H", 0.3476, 0.3477, 0.2379], ["H", 0.7092, 0.2708, 0.9031], ["H", 0.0788, 0.6178, 0.858], ["H", 0.4915, 0.0532, 0.8568], ["H", 0.7172, 0.1825, 0.8585]]}, "definitions": "The barrier for holes is the channel's valence edge less the insulator's, and that for electrons is the insulator's conduction edge less the channel's. By our own rule, the glass's valence edge passes over one filled level for every 20 anions, which in oxides usually puts it 0.2 to 0.7 eV under the highest, and with nitrogen can put it further. Its conduction edge passes over up to as many empty levels that are spread over fewer than ten atoms.", "run_times": ["r²SCAN and HSE06 on the channel in our DFT code, 2 runs (3 to 12 atoms): 24 to 45 s each on 16 vCPUs (AMD EPYC, Intel Xeon).", "melt, quench and vibrations of the glass with PET-MAD, 6 runs (98 atoms): 1,696 to 1,790 s each on 4 vCPUs (Intel Xeon).", "r²SCAN relaxation of the glass in our DFT code, 6 runs (98 atoms): 217 to 749 s each on 16 vCPUs (AMD EPYC, Intel Xeon).", "levels of the glass in our DFT code, once with HSE06 and twice with dielectric-dependent PBE0, 6 runs (98 atoms): 242 to 459 s each on 16 vCPUs (AMD EPYC).", "melt and quench of the film with PET-MAD, 16 runs (131 atoms): 1,383 to 2,954 s each on 4 vCPUs (AMD EPYC, Intel Xeon).", "relaxation of the sheet on the film with PET-MAD and D3, 16 runs (167 atoms): 386 to 960 s each on 4 vCPUs (AMD EPYC, Intel Xeon).", "r²SCAN+rVV10 relaxation of the stack in our DFT code, 16 runs (167 atoms): 91 to 175 s each on 16 vCPUs (AMD EPYC, Intel Xeon)."]}